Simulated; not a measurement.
{"formula": "CsRbAu2Hg2", "space_group": "P-3m1", "property": "plasma frequency and Fermi velocity", "method": {"name": "r²SCAN", "program": "The DFT code and BoltzTraP2 26.3.1", "known_error": "In our tests on 28 metals, its plasma frequencies missed the measured ones by 13% in the median and were mostly too high, most of all in the magnets Fe and FeSn, at 1.7 and 2.6 times the measured."}, "notes": ["BoltzTraP2 interpolated the bands from 846 irreducible k-points. The sums over the Fermi surface are at 300 K, without spin–orbit coupling. The plasma frequency is Drude's, unscreened. All electrons are taken to have one mean free path λ, which isn't calculated. Correlations that make electrons heavier are left out."], "values": {"plasma_frequency_eV": 3.81, "rms_fermi_velocity_1e5_m_per_s": 8.57, "resistivity_times_mean_free_path_1e-16_ohm_m2": 30.5, "lowest_plasma_frequency_eV": 2.52, "highest_plasma_frequency_eV": 4.31, "resistivity_times_mean_free_path_along_best_axis_1e-16_ohm_m2": 25.0, "resistivity_times_mean_free_path_along_worst_axis_1e-16_ohm_m2": 54.7}, "structure": {"cell": {"a": 4.969, "c": 9.542}, "sites": [["Cs", "1a", 0, 0, 0], ["Rb", "1b", 0, 0, 0.5], ["Au", "2d", "1/3", "2/3", 0.2651], ["Hg", "2d", "1/3", "2/3", 0.7355]], "relaxed_in": "r²SCAN", "starting_structure": "a calculated one from the Alexandria database"}, "ground_state": {"method": "r²SCAN", "program": "dft", "energy_above_hull_meV_per_atom": 9, "magnetic_order": "none"}, "notes_on_the_results": {"notes": ["The plasma frequency is 4.31 eV in the ab plane and 2.52 along c, with a root mean square of 3.81. On their own k-mesh, these sums have 0.26 states per eV and atom at the Fermi level.", "The resistivity times λ is 25.0 × 10⁻¹⁶ Ω m² in the ab plane and 54.7 along c, with a harmonic mean of 30.5."]}, "run_times": {"this_property": ["r²SCAN single point with band energies, 2 runs (6 atoms, 243 k-points): 16 s (bands at 54 k-points) and 24 s (bands at 119 k-points) on 4 vCPUs (Intel Xeon).", "r²SCAN single point with band energies, 5 runs (6 atoms, 243 k-points): from 10 s (bands at 320 k-points) to 31 s (bands at 352 k-points) on 16 vCPUs, summing to 98 s.", "BoltzTraP2, band interpolation and Boltzmann transport, 4 runs (6 atoms, 4 bands): from 7 s (54 irreducible k-points) to 10 s (846 irreducible k-points) on 4 vCPUs (Intel Xeon), summing to 33 s.", "Together these used 31 vCPU-minutes."]}}